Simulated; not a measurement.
{"formula": "AlSb", "space_group": "F-43m", "property": "the electronic and static permittivities, Born charges and optical vibrations at Γ", "method": {"name": "the dielectric response, starting from the crystal as relaxed in revPBE+D3", "program": "our DFT code", "run_in": "revPBE+D3", "as_run": ["Our DFT code calculated the response to a field and the vibrations at Γ by perturbation theory in revPBE+D3, for the relaxed crystal. The k-mesh may be coarse for the vibrations. It wasn't refined further, since a small error in their forces would change the static permittivity by under 4%."], "by_quantity": ["birefringence: revPBE+D3, of the electrons alone, at long wavelengths; in size", "refractive index: revPBE+D3, of the electrons alone, at long wavelengths"], "in_general": "Perturbation theory gives the electronic permittivity and, except in most magnets, the Born charges. Where it can't take the ground state's functional, another stands in. Harmonic vibrations give the ions' part. Against measurements, r²SCAN's electronic permittivity was typically 5% off (HSE06's 2%), at worst 31% high or 66% low, and the top frequency 3%. Across 120 crystals, r²SCAN's static permittivity was typically 4% off below 20, and 21% above. Our DFT code gives the electrons' response and force constants. A repeat uses VASP. Our own scripts take slopes where runs give only forces or Berry phases, impose symmetry and sum rules, find the modes, and apply Gonze and Lee's formulas."}, "notes": ["Our DFT code calculated the response to a field and the vibrations at Γ by perturbation theory in revPBE+D3, for the relaxed crystal. The k-mesh may be coarse for the vibrations. It wasn't refined further, since a small error in their forces would change the static permittivity by under 4%."], "structure": {"cell": {"a": 6.118}, "sites": [["Al", "4a", 0, 0, 0], ["Sb", "4c", 0.25, 0.25, 0.25]], "relaxed_in": "revPBE+D3", "starting_structure": "a measured one from the Crystallography Open Database"}, "values": {"electronic_permittivity": 11.25, "static_permittivity": 12.4, "refractive_index": 3.355, "birefringence": 0, "lowest_optical_vibration_at_Γ_in_cm⁻¹": 324, "highest_vibration_at_Γ_without_the_longitudinal_shift_in_cm⁻¹": 324, "highest_vibration_at_Γ_with_the_longitudinal_shift_in_cm⁻¹": 340}, "notes_on_the_results": {"notes": ["Electronic permittivity ε∞, with the ions held: 11.25. Well below the gap and above the vibrations, the mean gives a refractive index of 3.355.", "Born charges in e, as means over directions: Al +1.78, Sb −1.78.", "Static permittivity, with the ions free and the cell held: 12.4. The ions' part comes from the vibration at 324 cm⁻¹, whose kinetic energy is 82% Al and 18% Sb.", "Optical vibrations at Γ, without the longitudinal shift, in cm⁻¹: 324* (×3). Those marked * are infrared-active. With the field that a long polar wave brings, the highest frequency in any direction is 340 cm⁻¹."]}, "run_times": {"this_calculation": ["Our DFT code, revPBE+D3 DFPT Γ-point phonons, permittivity and Born charges with their ground state (2 atoms, 7×7×7 k-mesh, 10×10×10 non-uniform k-mesh for the field's response in a reduced basis): 11 s on 4 vCPUs (Intel Xeon)."]}}